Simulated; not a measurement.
{"formula": "HgCdTe2", "space_group": "Cm", "property": "Seebeck coefficient against doping and temperature", "of": {"carriers": "electrons"}, "method": {"name": "Boltzmann equation at a constant relaxation time, on r²SCAN's bands with spin–orbit coupling and without rVV10", "program": "The DFT code and BoltzTraP2 26.3.1", "known_error": "In our tests on six undoped semimetals at 300 K, it had the wrong sign in four, and missed the measured coefficients by 9 to 177 μV/K. In later tests with the DFT code on ScAs and WSi₂, whose bands overlap by over 1 eV, it had the right signs, and missed their small coefficients by up to 7 μV/K. In our tests on 18 doped crystals with gaps under 1 eV in r²SCAN, it missed 76 measured coefficients by 24 μV/K in the median, and nine in ten by under 100."}, "notes": ["BoltzTraP2 interpolated the bands from 119 k-points that symmetry leaves distinct, and misses further points near the edges by about 3 meV.", "The undoped values hang on the gap, and the coefficient above all on the assumption that electrons and holes have the same relaxation time.", "Each mass is that of one parabolic band with as many electrons and the same conductivity or Seebeck coefficient. Those are of the electrons alone, and count the undoped crystal's own among them.", "The values without an axis are for grains of all orientations side by side. In so low a symmetry the axes are the conductivity's principal ones, which are found anew at each doping and temperature.", "While one sign of carrier conducts, the coefficient depends on how the relaxation time changes with energy, and not on its length. The second set of values has scattering in proportion to the density of states, which in doped crystals missed measurements by more, nearly always falling short, and sometimes had the wrong sign.", "Doping only moves the Fermi level in the static crystal's bands, which is crude at 10²¹ per cm³. Phonon drag and polarons are left out, and whether the crystal can be so doped or so heated isn't calculated.", "The remaining notes are on the crystal's structure and ground state.", "The ground state's two gaps alone don't show whether spin–orbit coupling has inverted the bands.", "With spin–orbit coupling a gap in r²SCAN+rVV10 is usually too narrow, unless the bands are inverted, so it needn't be nearer the real one than the gap without."], "caution": "Some of these results are doubtful; see the notes after them.", "values": {"net_doping_per_cm3": [1e+18, 1e+19, 1e+20, 1e+21], "seebeck_coefficient_microvolt_per_K": {"300 K": [-91, -39, null, null], "600 K": [-125, -77, null, null], "900 K": [-106, -107, null, null]}, "seebeck_coefficient_with_scattering_by_density_of_states_microvolt_per_K": {"300 K": [-24, -1, null, null], "600 K": [-55, -5, null, null], "900 K": [-52, -17, null, null]}, "seebeck_coefficient_by_axis_microvolt_per_K": {"best conducting": {"300 K": [-92, -40, null, null], "600 K": [-130, -79, null, null], "900 K": [-114, -110, null, null]}, "second": {"300 K": [-90, -39, null, null], "600 K": [-122, -77, null, null], "900 K": [-102, -106, null, null]}, "third": {"300 K": [-90, -38, null, null], "600 K": [-122, -76, null, null], "900 K": [-102, -105, null, null]}}, "conductivity_over_relaxation_time_1e18_per_ohm_m_s": {"300 K": [0.61, 3.1, null, null], "600 K": [0.76, 3.0, null, null], "900 K": [1.4, 2.9, null, null]}, "conductivity_over_relaxation_time_by_axis_1e18_per_ohm_m_s": {"best conducting": {"300 K": [0.62, 3.3, null, null], "600 K": [0.79, 3.2, null, null], "900 K": [1.5, 3.1, null, null]}, "second": {"300 K": [0.61, 3.1, null, null], "600 K": [0.76, 2.9, null, null], "900 K": [1.4, 2.8, null, null]}, "third": {"300 K": [0.59, 2.9, null, null], "600 K": [0.73, 2.8, null, null], "900 K": [1.4, 2.7, null, null]}}, "undoped_seebeck_coefficient_microvolt_per_K": {"300 K": -172, "600 K": -116, "900 K": -99}, "undoped_seebeck_coefficient_with_scattering_by_density_of_states_microvolt_per_K": {"300 K": -154, "600 K": -77, "900 K": -58}, "undoped_seebeck_coefficient_by_axis_microvolt_per_K": {"best conducting": {"300 K": -164, "600 K": -124, "900 K": -107}, "second": {"300 K": -176, "600 K": -111, "900 K": -94}, "third": {"300 K": -178, "600 K": -114, "900 K": -94}}, "undoped_conductivity_over_relaxation_time_1e18_per_ohm_m_s": {"300 K": 0.093, "600 K": 0.57, "900 K": 1.3}, "undoped_conductivity_over_relaxation_time_by_axis_1e18_per_ohm_m_s": {"best conducting": {"300 K": 0.095, "600 K": 0.59, "900 K": 1.4}, "second": {"300 K": 0.094, "600 K": 0.58, "900 K": 1.3}, "third": {"300 K": 0.09, "600 K": 0.55, "900 K": 1.3}}, "undoped_carriers_of_each_sign_per_cm3": {"300 K": 1e+17, "600 K": 1.1e+18, "900 K": 3.4e+18}, "fermi_level_above_the_conduction_band_bottom_eV": {"300 K": [0.11, 0.31, null, null], "600 K": [0.11, 0.3, null, null], "900 K": [0.15, 0.28, null, null]}, "conductivity_mass_in_electron_masses": {"300 K": [0.047, 0.091, null, null], "600 K": [0.06, 0.095, null, null], "900 K": [0.083, 0.1, null, null]}, "seebeck_mass_in_electron_masses": {"300 K": [0.032, 0.061, null, null], "600 K": [0.041, 0.063, null, null], "900 K": [0.054, 0.067, null, null]}, "highest_power_factor_over_relaxation_time_1e10_W_per_m_K2_s": {"300 K": 0.51, "600 K": 1.8, "900 K": 3.7}, "doping_at_that_power_factor_per_cm3": {"300 K": 5e+17, "600 K": 1e+19, "900 K": 3e+19}, "seebeck_coefficient_at_that_power_factor_microvolt_per_K": {"300 K": -118, "600 K": -73, "900 K": -78}, "with_a_coefficient_of_at_least_100_microvolt_per_K": {"highest_power_factor_over_relaxation_time_1e10_W_per_m_K2_s": {"600 K": 1.7, "900 K": 3.5}, "doping_at_that_power_factor_per_cm3": {"600 K": 4e+18, "900 K": 1e+19}, "seebeck_coefficient_at_that_power_factor_microvolt_per_K": {"600 K": -101, "900 K": -101}}, "gap_of_these_bands_eV": 0.11}, "structure": {"cell": {"a": 17.09, "b": 4.605, "c": 7.965, "beta": 117.7}, "sites": [["Hg", "2a", 0, 0, 0], ["Hg", "2a", 0.25, 0, 0.5845], ["Cd", "2a", 0.4999, 0, 0.4989], ["Cd", "2a", 0.7499, 0, 0.0842], ["Te", "2a", 0.1871, 0, 0.1875], ["Te", "2a", 0.437, 0, 0.77], ["Te", "2a", 0.6866, 0, 0.688], ["Te", "2a", 0.9367, 0, 0.271]], "relaxed_in": "r²SCAN+rVV10", "starting_structure": "a calculated one from the Alexandria database"}, "ground_state": {"method": "r²SCAN+rVV10", "program": "dft", "energy_above_hull_meV_per_atom": 9, "magnetic_order": "none"}, "notes_on_the_results": {"notes": ["The undoped crystal's own electrons and holes change the coefficient by 10 μV/K or more up to 10¹⁸ per cm³ at 600 K and up to 10¹⁸ at 900 K, and the second set's often at heavier doping and lower temperature too. Those values hang on the gap, and on giving electrons and holes the same relaxation time. r²SCAN usually makes a gap too narrow. HSE06 gives these bands a gap of 0.45 eV.", "The bands have a gap of 0.11 eV, against a gap of 0.35 eV without spin–orbit coupling. A narrow gap or an overlap can change much with the method, and these results with it.", "Within 0.3 eV of their bottom, the conduction bands have minima at Γ (one valley).", "A null Seebeck coefficient at one doping is where the Fermi level would lie over 0.5 eV beyond the gap, which wasn't calculated.", "The highest power factor is sought among the dopings of 10¹⁷ to 10²¹ per cm³ that give the coefficient the carriers' own sign, and leave the Fermi level within 0.5 eV of the gap. At 600 and 900 K its coefficient is under 100 μV/K in size, so the carriers' own conduction of heat would leave a poor thermoelectric.", "The remaining notes are on the crystal's structure and ground state.", "Another structure of this formula, one from the Materials Project in space group R3m, lies 5 meV per atom below the crystal.", "In r²SCAN+rVV10, a gap as narrow as this crystal's is often half the real one, or less."]}, "run_times": {"this_property": ["r²SCAN single point, 2 runs (8 atoms): 11 s (45 k-points) and 24 s (135 k-points) on 4 vCPUs (AMD EPYC).", "r²SCAN single point with band energies (8 atoms, 80 k-points, bands at 141 k-points): 17 s on 16 vCPUs (AMD EPYC).", "r²SCAN single point with band energies (8 atoms, 80 k-points, bands at 5 k-points): 17 s on 4 vCPUs (AMD EPYC).", "r²SCAN+SOC single point with band energies, 4 runs (8 atoms, 64 k-points): from 17 s (bands at 5 k-points) to 44 s (bands at 80 k-points) on 16 vCPUs (AMD EPYC), summing to 1.8 min.", "BoltzTraP2, band interpolation and Boltzmann transport (8 atoms, 14 bands, 119 irreducible k-points): 10 s on 4 vCPUs (Intel Xeon).", "BoltzTraP2, band interpolation and search for valleys (8 atoms, 14 bands, 119 irreducible k-points): 7 s on 4 vCPUs (Intel Xeon).", "Together these used 38 vCPU-minutes."]}}